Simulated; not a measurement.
{"formula": "La2Pt4Sn3Bi", "space_group": "P-4m2", "property": "orbital make-up of the electronic states", "method": {"name": "r²SCAN, with Löwdin's projections of the states", "program": "our DFT code", "known_error": "In our tests on 61 crystals, our DFT code and VASP agreed within 0.05 eV on a centre and 1 point on a share nine times in ten, but another choice of orbitals often changes a share by 10 to 60% of itself, and typically moves a centre by 0.1 eV, or by 0.3 for an early metal's d and 0.7 for a metal's p."}, "notes": ["Our DFT code projects the states on free atoms' orbitals, made orthogonal by Löwdin's method, and our own script averages over energy, so counts and shares are approximate.", "A shell's centre is the mean energy of the middle 80% of its filled states, over all its element's atoms, and its marks are the means around their 10% and 90% points. Its count includes its share of the bonds, so a formally empty shell has one too.", "Energies are from the Fermi level, and states are counted down to −12 eV, or −17 for La 5d, Sn 5s, Sn 5p, Bi 6s and Bi 6p. A shell may have gaps between its marks, so its centre is a mean and needn't be a level. Weight in a distant band can pull a mark far out, and the centre too.", "Densities of states are of both spins, and are converged to about 5%, except beside narrow peaks and in dips. Those at the Fermi level are averaged over about 0.1 eV, so beside a steep edge they take in its tail.", "The rest of the states lies in shells that aren't named, such as most elements' outer s, or in no orbital, as between the atoms. Most metals' empty p shells aren't projected on, so their neighbours' counts and shares take in part of that weight.", "The d shell of La is wide enough to take in part of the neighbours' states, so its weight in the filled states and at the Fermi level can be too high.", "The f shell of La is empty in the free atom, so its count is mixed in from other states, and its weight in the filled states and at the Fermi level depends much on the projection.", "These states are calculated without spin–orbit coupling, which would split Bi 6p, Pt 5d and Sn 5p."], "values": {"filled_shells": {"La 5d": {"electrons_per_atom": 2.0, "centre_eV": -2.42, "lower_mark_eV": -7.0, "upper_mark_eV": -0.2}, "La 4f": {"electrons_per_atom": 0.2, "centre_eV": -1.83, "lower_mark_eV": -4.6, "upper_mark_eV": -0.2}, "Pt 5d": {"electrons_per_atom": 9.0, "centre_eV": -3.46, "lower_mark_eV": -4.9, "upper_mark_eV": -1.8}, "Sn 5s": {"electrons_per_atom": 1.4, "centre_eV": -7.89, "lower_mark_eV": -9.3, "upper_mark_eV": -2.2}, "Sn 5p": {"electrons_per_atom": 2.7, "centre_eV": -3.37, "lower_mark_eV": -5.8, "upper_mark_eV": -0.5}, "Bi 6s": {"electrons_per_atom": 1.7, "centre_eV": -11.52, "lower_mark_eV": -12.7, "upper_mark_eV": -3.9}, "Bi 6p": {"electrons_per_atom": 3.2, "centre_eV": -3.97, "lower_mark_eV": -7.2, "upper_mark_eV": -0.9}}, "states_at_the_fermi_level_per_eV_per_atom": 0.58, "mean_states_per_eV_per_atom_in_ranges_from_the_fermi_level": {"−1.5 to 0 eV": 0.55, "−0.3 to 0 eV": 0.59, "0 to 0.3 eV": 0.49, "0 to 1.5 eV": 0.44}, "shares_at_the_fermi_level_percent": {"La 5d": 28, "Sn 5p": 26, "Pt 5d": 23, "Bi 6p": 5, "La 4f": 4, "Sn 5s": 3, "Bi 6s": 2, "the rest": 8}, "states_at_the_fermi_level_per_eV_per_atom_of_its_element": {"La 5d": 0.81, "La 4f": 0.12, "Pt 5d": 0.33, "Sn 5s": 0.061, "Sn 5p": 0.51, "Bi 6s": 0.12, "Bi 6p": 0.27}}, "structure": {"cell": {"a": 4.691, "c": 10.64}, "sites": [["La", "2g", 0, 0.5, 0.2339], ["Pt", "1a", 0, 0, 0], ["Pt", "1b", 0.5, 0.5, 0], ["Pt", "2g", 0, 0.5, 0.6338], ["Sn", "1c", 0.5, 0.5, 0.5], ["Sn", "2g", 0, 0.5, 0.8779], ["Bi", "1d", 0, 0, 0.5]], "relaxed_in": "r²SCAN", "starting_structure": "a calculated one from the Alexandria database"}, "ground_state": {"method": "r²SCAN", "program": "our DFT code", "energy_above_hull_meV_per_atom": 78, "magnetic_order": "none"}, "notes_on_the_results": {"notes": ["Within 1.5 eV of the Fermi level the density of states, per eV and atom and averaged over about 0.1 eV, is highest (0.67) at −0.95 eV. Within 1.5 eV of the Fermi level it is lowest (0.29) at +1.05 eV."]}, "run_times": {"this_property": ["Our DFT code, r²SCAN single point with density of states (10 atoms, 256 k-points, 1,372-point k-mesh for the density of states): 57 s on 16 vCPUs (Intel Xeon)."]}}